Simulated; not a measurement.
{"formula": "SrVHO2", "space_group": "P4/mmm", "property": "Raman spectrum", "method": {"name": "harmonic modes at Γ, from force constants by displacements in r²SCAN", "program": "The DFT code, with our own scripts for the modes and their symmetries", "known_error": "In our tests on 11 magnets with a gap, ten of them with a U, half of 62 measured Raman lines were met within 1.2%, and nine in ten within 3.8%."}, "notes": ["Scattering by magnons is left out.", "The remaining notes are on the crystal's structure and ground state.", "r²SCAN can choose the wrong magnetic order, or give one to a crystal that really has none."], "caution": "The crystal's structure or ground state is in some doubt; see the notes after the results.", "structure": {"cell": {"a": 3.929, "c": 3.661}, "sites": [["Sr", "1a", 0, 0, 0], ["V", "1d", 0.5, 0.5, 0.5], ["O", "2e", 0, 0.5, 0.5], ["H", "1c", 0.5, 0.5, 0]], "relaxed_in": "r²SCAN", "starting_structure": "a calculated one from the Open Quantum Materials Database"}, "values": {"lines_allowed_by_symmetry": 0, "strongest_line_cm-1": null, "strongest_line_percent_of_area": null, "strongest_line_efficiency_1e-9_per_cm_per_sr": 0, "total_efficiency_1e-9_per_cm_per_sr": 0, "lines": [], "optical_modes_by_where_symmetry_allows_them": {"infrared": "3A2u + 4Eu", "neither Raman nor infrared": "B2u"}}, "ground_state": {"method": "r²SCAN", "program": "dft", "energy_above_hull_meV_per_atom": 0, "magnetic_order": "antiferromagnetic"}, "notes_on_the_results": {"notes": ["There is no first-order Raman line. Weaker scattering by pairs of phonons isn't calculated.", "A separate calculation of its harmonic spectrum, by frozen waves, found no imaginary mode at its own wavevectors.", "The remaining notes are on the crystal's structure and ground state.", "Without a U, the gap in r²SCAN of a compound with moments on an open d shell can be several times too narrow."]}, "run_times": {"this_property": ["r²SCAN finite-difference Γ-point phonons with their ground state (10 atoms, 7×7×7 k-mesh, spin-polarised): 64 s on 16 vCPUs (AMD EPYC)."]}}